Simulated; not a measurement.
{"formula": "C2H6CuISe", "space_group": "P2_1/c", "property": "relaxed structure and formation energy", "method": {"name": "r²SCAN+rVV10", "program": "dft", "known_error": "On molecular and organic crystals with hydrogen in our tests, none with a Hubbard U, it put 14 formation energies 0.1 eV per atom below their measured enthalpies, and made volumes 5% too small, on average. Its competing phases and elements may have used any of our builds. Put on one zero, their energies agreed within 0.13 meV per atom in nine of ten, but about one magnetic run in fifty ended in another state."}, "notes": ["The values with spin–orbit coupling rest on a further run, with no atom moved. All the others leave it out.", "The hull is built from a list of measured and predicted phases of these elements, in the same method. Most of those were relaxed by a learned potential and then loosely by DFT, which in a few left the potential's cell as it was.", "In our tests the cohesive energies of 22 transition metals missed by 0.4 eV per atom on average, and a compound carries its elements' errors in proportion.", "The formation energy leaves out zero-point energy, which matters with so much hydrogen.", "An organic compound can lie far above the hull and still keep, since its bonds change only over high barriers.", "The groups are judged by their atoms' distances, and leave out bonds to metals.", "A label such as C1 counts that element's sites, in the structure's order.", "Our list of phases has no other structure of this formula, so none was compared.", "r²SCAN binds monovalent Cu in halides too weakly against divalent Cu and the metal, by 0.3 to 0.5 eV for each Cu atom in our tests against measurement. So it makes the real CuCl, CuBr and CuI unstable, and halides with less Cu too stable.", "r²SCAN+rVV10 puts Cu's and Ag's filled d levels too high, so such a compound's gap is typically 0.6 to 1.1 eV too narrow, and can close."], "values": {"formation_energy_eV_per_atom": -0.162, "energy_above_hull_meV_per_atom": 60, "cohesive_energy_eV_per_atom": 3.59, "band_gap_eV": 2.74, "gap_is_direct": false, "least_direct_gap_eV": 2.89, "density_g_per_cm3": 3.43, "volume_Å3_per_atom": 13.19, "magnetic_order": "none", "formation_energy_with_spin_orbit_eV_per_atom": -0.159, "band_gap_with_spin_orbit_eV": 2.71, "least_direct_gap_with_spin_orbit_eV": 2.83, "covalent_groups_of_non_metals_per_formula_unit": {"C2H6Se": 1}, "dimensions_of_bonding": 2, "is_polar": false, "nearest_neighbours_Å": {"C–H": 1.09, "C–Se": 1.95, "Cu–Se": 2.42, "Cu–I": 2.58}, "neighbours": {"Cu": "2 Se at 2.42 and 2.46 Å, 2 I at 2.58 and 2.62 Å and 1 Cu at 2.66 Å [CuSe₂I₂ tetrahedron, angles 98 to 118°]", "C1 and C2": "3 H at 1.09 Å and 1 Se at 1.95 Å", "H1, H2, H3, H4, H5 and H6": "1 C at 1.09 Å", "Se": "2 C at 1.95 Å (94° apart) and 2 Cu at 2.42 and 2.46 Å", "I": "2 Cu at 2.58 and 2.62 Å (62° apart)"}, "lowest_mixture_of_other_formulas": [{"formula": "CH4", "space_group": "I-43m", "share_of_atoms": 0.682, "formation_energy_eV_per_atom": -0.258, "structure_is_from": "the Materials Project"}, {"formula": "CuSe2I", "space_group": "P2_1/c", "share_of_atoms": 0.121, "formation_energy_eV_per_atom": -0.138, "structure_is_by_analogy": true}, {"formula": "Cu3I4", "space_group": "P-43m", "share_of_atoms": 0.106, "formation_energy_eV_per_atom": -0.217, "structure_is_from": "OQMD"}, {"formula": "CuSe2", "space_group": "Pnnm", "share_of_atoms": 0.045, "formation_energy_eV_per_atom": -0.147, "structure_is_from": "the Materials Project"}, {"formula": "C", "share_of_atoms": 0.045}], "energy_above_that_mixture_meV_per_atom": 60}, "structure": {"cell": {"a": 7.594, "b": 7.024, "c": 10.885, "beta": 91.45}, "sites": [["Cu", "4e", 0.0037, 0.0457, 0.3814], ["C", "4e", 0.212, 0.6233, 0.381], ["C", "4e", 0.3543, 0.638, 0.6958], ["H", "4e", 0.1003, 0.5787, 0.4345], ["H", "4e", 0.2741, 0.5012, 0.3384], ["H", "4e", 0.3049, 0.7058, 0.4371], ["H", "4e", 0.337, 0.5271, 0.6268], ["H", "4e", 0.4171, 0.7363, 0.1581], ["H", "4e", 0.4266, 0.5834, 0.7761], ["Se", "4e", 0.1208, 0.7095, 0.7514], ["I", "4e", 0.2606, 0.1426, 0.5281]], "relaxed_in": "r²SCAN+rVV10", "before_relaxation": {"source": "a calculated one from the Materials Project", "space_group": "P2_1/c", "cell": {"a": 7.666, "b": 7.215, "c": 11.427, "beta": 92.18}, "sites": [["Cu", "4e", 0.0023, 0.0447, 0.3805], ["C", "4e", 0.2162, 0.6257, 0.3791], ["C", "4e", 0.3524, 0.6372, 0.6989], ["H", "4e", 0.1064, 0.5816, 0.4309], ["H", "4e", 0.2781, 0.5062, 0.3392], ["H", "4e", 0.309, 0.7079, 0.4327], ["H", "4e", 0.3325, 0.5263, 0.6345], ["H", "4e", 0.4146, 0.7418, 0.1602], ["H", "4e", 0.4283, 0.586, 0.7757], ["Se", "4e", 0.1216, 0.7122, 0.7538], ["I", "4e", 0.2548, 0.1401, 0.5266]]}}, "notes_on_the_results": {"notes": ["DFT reaches this structure both by itself and after a learned potential has taken the relaxation's first steps. No distortion of lower symmetry was looked for, except any that an order of spins or orbitals brings, so the crystal may be unstable against one.", "Through its 2 Se and 2 I, Cu shares an edge with 1 Cu, and corners with 2 Cu (Cu–Se–Cu 136°). That count leaves out C.", "The strongest bonds, judged by their lengths, form layers, and the shortest contact between those is H–H at 2.63 Å. Between atoms other than H it is C–C at 3.88 Å.", "The formation energy is relative to fcc Cu, graphite, H₂ molecules, trigonal Se and solid I₂.", "The relaxed crystal is itself among the listed phases, one from the Materials Project, and the Materials Project or the COD lists a sample in its space group.", "No moments survive from a start with parallel spins.", "The band gap is indirect, from the zone-boundary point k = (0.5, 0, 0) to Γ. The least direct gap lies at Γ. Here k is in the reciprocal axes of the conventional cell."]}, "run_times": {"relaxation_and_ground_state": ["The learned potential PET-MAD, first guess at the structure, which DFT may not use (44 atoms): 20 s on 4 vCPUs (Intel Xeon).", "r²SCAN+rVV10 single point, 2 runs (44 atoms, 18 k-points, spin-polarised): 11 s each on 16 vCPUs (AMD EPYC).", "r²SCAN+rVV10 single point (44 atoms, 12 k-points): 18 s on 4 vCPUs (AMD EPYC).", "r²SCAN+rVV10 relaxation, 4 runs (44 atoms): from 15 s (12 k-points, 5 steps) to 30 s (18 k-points, 10 steps) on 16 vCPUs (AMD EPYC), summing to 82 s.", "r²SCAN+rVV10 single point with band energies, 3 runs (44 atoms, 18 k-points): from 10 s (bands at 11 k-points) to 21 s (bands at 69 k-points) on 16 vCPUs (AMD EPYC), summing to 45 s.", "r²SCAN+rVV10+SOC single point with band energies (44 atoms, 12 k-points, bands at 13 k-points): 31 s on 16 vCPUs (AMD EPYC).", "Together these used 51 vCPU-minutes."]}}